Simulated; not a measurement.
{"formula": "NaNb3Cl8", "space_group": "R-3m", "property": "lattice thermal conductivity", "of": {"temperature_K": 300}, "method": {"name": "harmonic phonons by finite displacements in r²SCAN", "program": "Our DFT code for the forces and phonopy 4.13 for the interpolation, with our own scripts for the force constants and sums", "known_error": "In our tests of r²SCAN, 11 of 136 crystals with a measured structure had an imaginary mode, and in 7 crystals whose lowest mode was at 20i to 73i cm⁻¹, VASP's lay within 9 cm⁻¹ of it."}, "notes": ["Its magnetic state has less symmetry than its space group, as has any distortion that comes with it, which can split modes, and where it makes two kinds of one named point, the softer is listed.", "Wavevectors q are in the reciprocal axes of the conventional cell.", "The remaining notes are on the crystal's structure and ground state.", "r²SCAN can choose the wrong magnetic order, or give one to a crystal that really has none."], "caution": "The crystal's structure or ground state is in some doubt; see the notes after the results.", "structure": {"cell": {"a": 6.811, "c": 42.197}, "sites": [["Na", "3a", 0, 0, 0], ["Na", "3b", 0, 0, 0.5], ["Nb", "18h", 0.1347, 0.8653, 0.0882], ["Cl", "6c", 0, 0, 0.1324], ["Cl", "6c", 0, 0, 0.3903], ["Cl", "18h", 0.1648, 0.8352, 0.2122], ["Cl", "18h", 0.1646, 0.8354, 0.9524]], "relaxed_in": "r²SCAN", "starting_structure": "a calculated one from the Materials Cloud three-dimensional crystals database, as copied in the data set Massive Atomic Diversity"}, "values": {"conductivity_W_per_m_K": null}, "ground_state": {"method": "r²SCAN", "program": "our DFT code", "energy_above_hull_meV_per_atom": 35, "magnetic_order": "antiferromagnetic"}, "notes_on_the_results": {"notes": ["No conductivity was calculated, since the Boltzmann equation needs every phonon to be real.", "There are imaginary modes at 2 of the 6 wavevectors that were calculated. The lowest calculated mode is 38i cm⁻¹ at q = (0, 1/2, 1). It has 58% of its kinetic energy on Nb, 31% on Cl and 11% on Na, and moves the atoms mostly perpendicular to c. Na moves furthest. So the crystal would distort at 0 K, unless zero-point motion prevents it. Heat can make such a structure stable, which harmonic phonons can't show.", "The remaining notes are on the crystal's structure and ground state.", "In its magnetic order, a distortion shifts atoms by up to 0.02 Å, which is averaged out in the structure that is given.", "Without a U, the gap in r²SCAN of a compound with moments on an open d shell can be several times too narrow."]}, "run_times": {"this_property": ["Our DFT code, r²SCAN single point, 188 runs (spin-polarised): from 65 s (24 atoms, 64 k-points) to 9.3 min (48 atoms, 32 k-points) on 16 vCPUs, summing to 14 h.", "Our DFT code, PBEsol+U single point, 3 runs (24 atoms, spin-polarised): from 34 s to 58 s (both of those: 12 k-points, light settings) on 4 vCPUs (Intel Xeon), summing to 2.2 min.", "Our DFT code, PBEsol+U single point, 2 runs (24 atoms, 24 k-points, spin-polarised): 20 to 32 s each on 16 vCPUs.", "Our DFT code, PBEsol+U search for the lowest filling of the orbitals, 3 runs (24 atoms, spin-polarised, light settings): from 3.6 min (6 k-points) to 14 min (9 k-points) on 4 vCPUs (Intel Xeon), summing to 22 min.", "Our DFT code, PBEsol+U relaxation, 3 runs (24 atoms, spin-polarised): from 2.1 min (24 k-points, 12 steps) to 2.7 min (24 k-points, 15 steps) on 16 vCPUs (Intel Xeon), summing to 6.9 min.", "Our DFT code, PBEsol+U single point with band energies, 2 runs (24 atoms, 96 k-points, spin-polarised): 3.0 min (bands at 37 k-points) and 3.9 min (bands at 53 k-points) on 16 vCPUs (Intel Xeon).", "Our DFT code, PBEsol+U DFPT permittivity and Born charges with their ground state (24 atoms, 32 k-points, 64-point k-mesh for the field's response in a reduced basis, spin-polarised): 13 min on 16 vCPUs (Intel Xeon).", "phonopy, phonon spectrum and thermal properties from given force constants (24 atoms): 9 s on 4 vCPUs (AMD EPYC).", "phonopy, phonon density of states from given force constants (24 atoms): 4 s on 4 vCPUs (AMD EPYC).", "Together these used 234 vCPU-hours."]}}